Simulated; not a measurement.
{"molecule": "XeF3", "what": "The cross section and rate for the ionisation of xenon trifluoride by electrons, with its polarisability, in the gas", "formula": "F3Xe", "about": "Each species is calculated as one molecule in vacuum, in its lowest form found. Molecules are chosen to fill series, and some have never been made.", "series": ["The ions of MF3, in the gas", "The ions of XeFₙ, in the gas"], "method": {"structure": "The lowest form found of the neutral, a doublet, from starts that the learned potential OrbMol-v2 proposed. It was relaxed in ωB97X-D3(BJ), in PySCF.", "cross_section": "The binary-encounter-Bethe (BEB) model of Kim and Rudd (Phys. Rev. A 50, 3954), a formula with no fitted constant, on the binding and kinetic energies of Hartree–Fock orbitals from PySCF 2.15.1. Those are in def2-TZVP. The level with the largest share (89%) of the orbital that ωB97X-D3(BJ)'s ion lacks is moved to ωB97M-V's vertical ionisation energy, as is any that lies above that, and the others keep Hartree–Fock's energies, which are often too deep. The rates depend strongly on those levels, so they're rougher than the peak. It's the total over all the ions that a collision gives, but leaves out excitation followed by autoionisation. Orbitals of like energies are listed together. Atoms beyond Ne have that basis uncontracted, and SBKJC core potentials, after Huo and Kim (Chem. Phys. Lett. 319, 576). Ionisation from those cores is left out.", "on_G₀W₀'s_levels": "The same sum, on ωB97X-D3(BJ)'s orbitals in that basis, with their binding energies from PySCF's G₀W₀ (density-fitted, by analytic continuation), and with no level moved. Each estimates a band of the photoelectron spectrum, without spin–orbit coupling, though beyond about 20 eV a real band often breaks up into satellites. Levels that DFT puts deeper than 40 eV only keep DFT's energies, and are marked so. A level's make-up is Löwdin's, in the free atoms' orbitals. Each spin has levels of its own, which only roughly stand for the ion's multiplets.", "dipole_and_polarisability": "ωB97M-V without its VV10 term, in PySCF, with all electrons in x2c-TZVPPall and diffuse functions. The polarisability is the electronic part alone, from the dipole in small static fields."}, "checks_against_measurements": ["On 13 measured peak cross sections of main-group molecules (etchants, CO2 and halides of Si, Ga, Ge and Sn), BEB on Hartree–Fock's levels is off by a mean of 1.54 Å² (20.6%), and it misses the limits that were set beforehand (20% in values, 50% in their differences, and 85% of those with the right sign). Its mean signed error is -9.8%, and its largest is 3.71 Å². Its differences between related molecules are 38% off, and 10 of the 11 that are clearly not zero have the right sign. On those 13, BEB on G₀W₀'s levels is off by 22.7%, and misses the limits too. On 7 more (alcohols, oxides of nitrogen and C2H2), which are too few to judge, the two are off by 12.5% and 20.6%, or 16.1% and 19.5% with a rough value for SiMe4.", "The rates, and the cross sections away from the peak, aren't checked.", "On 240 measured photoelectron bands up to 20 eV, of 50 small closed-shell molecules with no metal (matched in order), G₀W₀ is off by a mean of 0.24 eV (1.6%) and at most 1.0 eV, which passes the limit of 3% that was set beforehand. On 58 measured first bands of closed shells, many with heavy atoms, G₀W₀ is off by a mean of 0.15 eV (1.3%) and at most 0.5 eV, which passes the limit of 3% that was set beforehand. Radicals' aren't checked.", "On 16 measured polarisabilities (of hydrides, halides, three metallocenes and OsO4), ωB97M-V is off by a mean of 0.31 Å³ (3.6%), which passes the limit of 6% that was set beforehand, as do its trends. It had no case like this one, so this counts as unchecked."], "doubts": ["Some of these results are doubtful; see the notes after them."], "vertical_ionisation_energy_eV": {"ωB97M-V": 12.26, "PBE0-D3(BJ)": 12.17, "r²SCAN-D4": 11.87, "B2GP-PLYP-D3(BJ)": 12.23, "CCSD(T)": 12.02}, "Hartree–Fock_orbitals_[binding_eV,kinetic_eV,electrons]": [[13.3, 43.1, 1, "moved to the ionisation energy"], [13.8, 39.7, 2], [14.0, 43.3, 1], [15.1, 78.0, 2], [17.5, 82.8, 4], [18.3, 67.2, 4], [19.1, 83.1, 2], [20.0, 73.7, 1], [20.2, 64.0, 1], [20.5, 83.9, 2], [23.8, 86.8, 1], [30.0, 28.0, 2], [41.2, 106.8, 1], [42.5, 100.0, 4], [46.1, 112.7, 1], [716.1, 1013.5, 6]], "BEB_cross_section_Å²": {"15 eV": 0.184, "20 eV": 1.05, "30 eV": 3.17, "50 eV": 5.49, "70 eV": 6.42, "100 eV": 6.78, "200 eV": 6.05, "500 eV": 3.91, "1000 eV": 2.47}, "its_peak": {"eV": 104, "Å²": 6.78}, "BEB_rate_coefficient_for_Maxwellian_electrons_m³_per_s": {"kT = 2 eV": {"value": 3e-17, "with_the_methods'_highest_and_lowest_ionisation_energies": [3e-17, 3.3e-17]}, "kT = 3 eV": {"value": 4e-16, "with_the_methods'_highest_and_lowest_ionisation_energies": [4e-16, 4.3e-16]}, "kT = 5 eV": {"value": 4.1e-15, "with_the_methods'_highest_and_lowest_ionisation_energies": [4.1e-15, 4.2e-15]}, "kT = 10 eV": {"value": 3e-14, "with_the_methods'_highest_and_lowest_ionisation_energies": [3e-14, 3.1e-14]}}, "on_G₀W₀'s_levels": {"G₀W₀_levels_[binding_eV,kinetic_eV,electrons,make-up]": [[12.5, 60.7, 1, "52% Xe 5p, 46% F 2p"], [13.1, 59.7, 2, "52% F 2p, 46% Xe 5p"], [13.4, 70.3, 1, "73% F 2p, 24% Xe 5p"], [14.1, 83.3, 2, "90% F 2p"], [14.6, 86.7, 2, "100% F 2p"], [15.2, 84.6, 5, "99% F 2p"], [15.6, 80.8, 2, "94% F 2p"], [16.6, 47.6, 1, "52% F 2p, 47% Xe 5p"], [16.7, 44.5, 2, "52% Xe 5p, 48% F 2p"], [17.9, 59.5, 1, "64% F 2p, 34% Xe 5p"], [18.4, 62.9, 2, "65% F 2p, 27% Xe 5p"], [27.0, 34.4, 2, "76% Xe 5s"], [34.6, 106.9, 1, "97% F 2s"], [36.5, 99.8, 5, "89% F 2s"], [674.0, 1012.9, 6, "100% F 1s", "DFT's"]], "BEB_cross_section_Å²": {"15 eV": 0.228, "20 eV": 1.63, "30 eV": 4.16, "50 eV": 6.77, "70 eV": 7.77, "100 eV": 8.11, "200 eV": 7.15, "500 eV": 4.57, "1000 eV": 2.87}, "its_peak": {"eV": 100, "Å²": 8.11}, "BEB_rate_coefficient_for_Maxwellian_electrons_m³_per_s": {"kT = 2 eV": 4.2e-17, "kT = 3 eV": 5.8e-16, "kT = 5 eV": 5.6e-15, "kT = 10 eV": 4e-14}, "agreement": "Its first level, at 12.47 eV, is within 1% of ωB97M-V's vertical ionisation energy without its spin–orbit shift. Its peak is 20% above that on Hartree–Fock's levels, and its rate at kT = 3 eV is 43% above theirs."}, "in_ωB97M-V": {"dipole_moment_D": 2.11, "mean_polarisability_Å³": 6.87}, "atoms_in_ωB97X-D3(BJ)_Å": "Xe 0.000 0.000 0.000; F 1.836 -0.261 0.613; F -1.834 0.249 -0.625; F -0.361 1.477 1.747", "notes_on_the_results": {"doubts": ["In ωB97M-V, XeF3⁺ at the neutral's structure is a mixture of spins (⟨S²⟩ is 0.51, against 0.00 for a pure singlet), and no energy is corrected for that."]}, "run_times": ["ωB97X-D3(BJ) relaxations of a neutral species, with its vibrations, and its single points in four functionals and with spin–orbit coupling, and its ions at that structure, its Hartree–Fock orbitals and its dipole in small fields, in PySCF (4 atoms): 365 s on 4 vCPUs (AMD EPYC).", "ωB97X-D3(BJ) single points of a neutral and its cation, with the neutral's Hartree–Fock orbitals and G0W0 levels, in PySCF (4 atoms): 48 s on 4 vCPUs (AMD EPYC)."]}